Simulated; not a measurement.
{"formula": "CaNi4O6", "space_group": "Cmcm", "property": "magnetic ground state among collinear orders", "method": {"name": "r²SCAN+U (U = 2.4 eV on Ni)", "program": "dft", "known_error": "On oxides and halides with a U in our tests, it told rightly whether a magnet has a net moment or is an antiferromagnet in 158 of 184, missed measured ordered moments by 0.3 μB on average, and gave an order to 10 of 11 that really have none. Its competing phases and elements may have used any of our builds. Put on one zero, their energies agreed within 0.13 meV per atom in nine of ten, but about one magnetic run in fifty ended in another state."}, "notes": ["The moments are spins alone, and a site's is that within a sphere whose radius is about 0.4 of its atom's shortest bond.", "A label such as Ni1 counts that element's sites, in the structure's order.", "The polarisation is averaged over about 0.1 eV."], "caution": "Some of these results are doubtful; see the notes after them.", "structure": {"cell": {"a": 3.013, "b": 9.725, "c": 14.766}, "sites": [["Ca", "4c", 0, 0.161, 0.25], ["Ni", "8f", 0, 0.0885, 0.6315], ["Ni", "8f", 0, 0.3621, 0.5418], ["O", "4a", 0, 0, 0], ["O", "4c", 0, 0.8335, 0.25], ["O", "8f", 0, 0.2748, 0.0782], ["O", "8f", 0, 0.4569, 0.653]], "relaxed_in": "r²SCAN+U (U = 2.4 eV on Ni)", "starting_structure": "a calculated one from the Materials Project"}, "values": {"magnetic_order": "ferromagnetic", "kind_of_order_is_decided_in_this_method": true, "net_moment_μB_per_formula_unit": 6.0, "magnetisation_T": 0.65, "site_moments_μB": {"Ni1": 1.46, "Ni2": 1.41, "O1": 0.05, "O2": -0.1}, "spin_polarisation_at_fermi_level_percent": 100, "whole_band_gap_of_the_insulating_spin_eV": 2.4, "list_of_orders": [{"order": "parallel spins", "energy_meV_per_magnetic_atom": 0}, {"order": "spins opposed in half of the Ni2–Ni2 pairs at 2.92 Å, none of the Ni1–Ni1 pairs at 3.50 Å, none of the Ni2–Ni2 pairs at 4.22 Å and none of the Ni1–Ni2 pairs at 4.23 Å", "energy_meV_per_magnetic_atom": 8.9}, {"order": "spins opposed in all of the Ni2–Ni2 pairs at 2.92 Å, none of the Ni1–Ni1 pairs at 3.50 Å, none of the Ni2–Ni2 pairs at 4.22 Å and all of the Ni1–Ni2 pairs at 4.23 Å", "energy_meV_per_magnetic_atom": 14.7}, {"order": "spins opposed in all of the Ni2–Ni2 pairs at 2.92 Å, none of the Ni1–Ni1 pairs at 3.50 Å, all of the Ni2–Ni2 pairs at 4.22 Å and all of the Ni1–Ni2 pairs at 4.23 Å", "energy_meV_per_magnetic_atom": 33}]}, "ground_state": {"method": "r²SCAN+U", "program": "dft", "energy_above_hull_meV_per_atom": 54}, "notes_on_the_results": {"notes": ["By their coarse meshes of k-points, the list's energies can be several meV off.", "The pairs that O bridges at over 140° are Ni–O–Ni at 4.23 Å (174 to 180°) and 4.25 Å (180°).", "This is the lowest state found from 27 collinear starts. The list's distances and energies, per Ni, are from rougher runs with fewer k-points, on the structure relaxed from parallel spins. With the two compared states relaxed and with the full k-points, the best other state lies 7.2 meV per Ni higher. The list leaves out further states, from +17.9 up.", "The electrons with a U may settle in several states, and this is the lowest that a search found in this cell.", "It is a half-metal, with its gap in the minority spin.", "The crystal comes out as a metal with its U, which suits insulators: a U favours moments, and an order of charges or orbitals that would open a gap can be missed."]}}